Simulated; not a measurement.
{"formula": "Pb3Po2I2", "space_group": "C2/m", "property": "relaxed structure and formation energy", "method": {"name": "r²SCAN+rVV10", "program": "dft", "known_error": "On compounds with a large volume per atom in our tests, it missed measured formation enthalpies by 0.06 eV per atom and volumes by 1.7% on average."}, "notes": ["A learned potential took the relaxation's first steps, and DFT finished it. No distortion of lower symmetry was looked for, except any that an order of spins or orbitals brings, so the crystal may be unstable against one.", "The hull is built from a list of measured and predicted phases of these elements, in the same method. Most of those were relaxed by a learned potential and then loosely by DFT, which in a few left the potential's cell as it was.", "Without spin–orbit coupling, which lowers free atoms of Tl, Pb, Bi and Po, the cohesive energy is too high.", "The density takes Po's mass number as 209.", "A label such as Pb1 counts that element's sites, in the structure's order.", "Our list of phases has no other structure of this formula, so none was compared.", "Nearly all the compounds of Po from which the hull is built are copies of like elements' compounds, so a missing competing phase is likelier than usual.", "Polonium has no stable isotope, so this crystal is radioactive.", "Without spin–orbit coupling, the gap in r²SCAN+rVV10 of a compound of Pb, Bi or Po can be far wider than the real one, as it is in PbTe and Bi₂Te₃.", "With spin–orbit coupling a gap in r²SCAN+rVV10 is usually too narrow, so it needn't be nearer the real one than the gap without."], "values": {"formation_energy_eV_per_atom": -0.481, "energy_above_hull_meV_per_atom": 24, "cohesive_energy_eV_per_atom": 2.92, "band_gap_eV": 1.02, "gap_is_direct": false, "least_direct_gap_eV": 1.11, "density_g_per_cm3": 7.77, "volume_Å3_per_atom": 39.5, "magnetic_order": "none", "formation_energy_with_spin_orbit_eV_per_atom": -0.375, "band_gap_with_spin_orbit_eV": 0.0, "states_at_fermi_level_with_spin_orbit_per_eV_per_atom": null, "dimensions_of_bonding": 3, "is_polar": false, "nearest_neighbours_Å": {"Pb–Po": 3.16, "Pb–I": 3.22}, "neighbours": {"Pb1": "2 I at 3.22 Å and 4 Po at 3.30 Å", "Pb2": "3 Po (1 at 3.16 and 2 at 3.27 Å) and 3 I (2 at 3.34 and 1 at 3.54 Å)", "Po": "5 Pb (1 at 3.16, 2 at 3.27 and 2 at 3.30 Å)", "I": "4 Pb (1 at 3.22, 2 at 3.34 and 1 at 3.54 Å)"}, "lowest_mixture_of_other_formulas": [{"formula": "PbPo", "space_group": "Fm-3m", "share_of_atoms": 0.571, "formation_energy_eV_per_atom": -0.334}, {"formula": "PbI2", "space_group": "P6_3mc", "share_of_atoms": 0.429, "formation_energy_eV_per_atom": -0.732, "structure_is_from": "the Materials Project"}], "energy_above_that_mixture_meV_per_atom": 24}, "structure": {"cell": {"a": 15.279, "b": 4.649, "c": 7.893, "beta": 99.43}, "sites": [["Pb", "2a", 0, 0, 0], ["Pb", "4i", 0.2606, 0, 0.7798], ["Po", "4i", 0.3788, 0, 0.1478], ["I", "4i", 0.1183, 0, 0.3775]], "relaxed_in": "r²SCAN+rVV10", "before_relaxation": {"source": "a guess, made by putting other elements into another crystal's structure, with its cell estimated from like compounds, by learned potentials and a fit to DFT's volumes", "space_group": "C2/m", "cell": {"a": 15.607, "b": 4.739, "c": 8.151, "beta": 101.81}, "sites": [["Pb", "2a", 0, 0, 0], ["Pb", "4i", 0.2531, 0, 0.7774], ["Po", "4i", 0.3774, 0, 0.1366], ["I", "4i", 0.1267, 0, 0.3663]]}}, "notes_on_the_results": {"notes": ["The values with spin–orbit coupling rest on a further run, with no atom moved. All the others leave it out. In our tests on four compounds of Pb, formation energies lay 0.12 eV per atom below measured enthalpies on average without the coupling, and 0.03 below with it. Its states at the Fermi level have no value with spin–orbit coupling, since the mesh of k-points doesn't resolve so few.", "Through its 2 I, Pb1 shares corners with 6 Pb (Pb–I–Pb 85 to 176°). Through its 3 I, Pb2 shares edges with 2 Pb, and corners with 5 Pb (Pb–I–Pb 85 to 176°). That count leaves out Po.", "The formation energy is relative to fcc Pb, simple cubic Po and solid I₂.", "The relaxed crystal is itself among the listed phases, one built by analogy with a form of Pb₃Te₂I₂.", "No moments survive from a start with parallel spins.", "The band gap is indirect, from the zone-boundary point k = (1, 0, −0.5) to a point near k = (0.86, 0, 0.18). At their nearest, the two edges' k-points lie 0.27 Å⁻¹ apart. The least direct gap lies at a point near k = (0.88, 0, 0.23). Here k is in the reciprocal axes of the conventional cell.", "With spin–orbit coupling any gap is at most 0.02 eV."]}, "run_times": {"relaxation_and_ground_state": ["The learned potential PET-MAD, first guess at the structure, which DFT may not use (7 atoms): 8 s on 4 vCPUs (AMD EPYC).", "r²SCAN+rVV10 single point, 2 runs (7 atoms): 10 s (24 k-points) and 62 s (36 k-points, spin-polarised) on 4 vCPUs.", "r²SCAN+rVV10 relaxation (7 atoms, 36 k-points, 23 steps): 7.5 min on 4 vCPUs (Intel Xeon).", "r²SCAN+rVV10 relaxation (7 atoms, 128 k-points, 13 steps): 1.9 min on 16 vCPUs (Intel Xeon).", "r²SCAN+rVV10 single point with band energies, 4 runs (7 atoms, 36 k-points): from 12 s (bands at 10 k-points) to 41 s (bands at 61 k-points) on 4 vCPUs, summing to 2.0 min.", "r²SCAN+rVV10+SOC single point with band energies (7 atoms, 24 k-points, bands at 13 k-points): 40 s on 16 vCPUs (Intel Xeon).", "r²SCAN+rVV10+SOC single point with density of states (7 atoms, 80 k-points, 640-point k-mesh for the density of states): 3.8 min on 16 vCPUs (Intel Xeon).", "Together these used 2.4 vCPU-hours."]}}